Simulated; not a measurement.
{"series": "A free film of wurtzite (P6₃mc) GaN with (10-10) faces, 6 layers of cations thick, in a 2×1 cell, at its crystal's own lattice, with n × (H2O taken up) on each face of the cell", "what_changes": "the number n", "about": "These values are gathered from the members' own records, and the series may have further members that aren't given here. A pair of members is compared in the methods that have both. The methods disagree on it if two put it in opposite orders, each by more than any stated margin, and it's otherwise too close to tell if one is within that margin. Signs are counted likewise. A percentage is null where the mean size is within the margin. Agreement between methods doesn't show that they're right.", "quantities": [{"quantity": "the mean surface energy of its two faces, against free H2O at 0 K, in J/m²", "methods_and_checks": ["Single points, in VASP unless another code is named, on r²SCAN+rVV10 structures that the learned potential PET-MAD searched, at 0 K with static nuclei. One-shot HSE06 is HSE06's energy and levels on r²SCAN+rVV10's orbitals, without self-consistency. r²SCAN+rVV10's adsorption energies of water, with no vibrations, against 10 heats measured on oxides' powders: 39% off on average (our mark is 25%), and 10 are too large in size; the changes between them are 59% off (mark 50%), and 26 of 33 go the right way. This missed our marks. r²SCAN+rVV10's adsorption energies of water and ammonia, with no vibrations, against 6 from thermal desorption off single faces of TiO2 and MgO: 24% off on average (our mark is 25%), and 5 are too large in size; the changes between them are 40% off (mark 50%), and 6 of 6 go the right way. This met our marks. r²SCAN+rVV10's surface energies with water, against 7 measured on powders: 62% off on average (our mark is 25%), and 0 are too large in size; the changes between them are 92% off (mark 50%), and 13 of 17 go the right way. This missed our marks. A search with twice the effort, from another seed, found a lower form, by over 0.02 J/m², in 3 of 34 films with an ending or moved ions that keep their phase. The largest gain was 0.09 J/m², or 8% of their mean surface energy. The records give the forms so found, but a film with no such start may have missed as much."], "members": [{"member": "n = 1", "r²SCAN+rVV10": 0.785, "r²SCAN": 0.62, "PBEsol": 0.633, "LDA": 0.657, "one-shot HSE06": 0.651}, {"member": "n = 2", "note": "It lies on another cut of the crystal than the one that breaks the fewest bonds, on which it ended higher or left its phase. Its cut leaves part of a rumpled layer on each face, so each of its layers here joins parts of two. Like films may lie on either cut, and a difference between them can be mainly due to that. The bare film that its change counts from lies on another cut of the crystal, so that change includes rearranging the film from one cut to the other.", "r²SCAN+rVV10": -0.485, "r²SCAN": -0.589, "PBEsol": -0.52, "LDA": -0.697, "one-shot HSE06": -0.487}, {"member": "n = 3", "note": "It lies on another cut of the crystal than the one that breaks the fewest bonds, on which it ended higher or left its phase. Its cut leaves part of a rumpled layer on each face, so each of its layers here joins parts of two. Like films may lie on either cut, and a difference between them can be mainly due to that. The bare film that its change counts from lies on another cut of the crystal, so that change includes rearranging the film from one cut to the other. Some of its molecules are on no cation, and its levels depend on how those are turned, so they aren't compared.", "r²SCAN+rVV10": -0.944, "r²SCAN": -0.994, "PBEsol": -0.917, "LDA": -1.253, "one-shot HSE06": -0.804}, {"member": "n = 5", "note": "It lies on another cut of the crystal than the one that breaks the fewest bonds, on which it ended higher or left its phase. Its cut leaves part of a rumpled layer on each face, so each of its layers here joins parts of two. Like films may lie on either cut, and a difference between them can be mainly due to that. The bare film that its change counts from lies on another cut of the crystal, so that change includes rearranging the film from one cut to the other. Some of its molecules are on no cation, and its levels depend on how those are turned, so they aren't compared.", "r²SCAN+rVV10": -1.761, "r²SCAN": -1.7, "PBEsol": -1.697, "LDA": -2.328, "one-shot HSE06": -1.374}], "agreement": {"margin": 0.02, "all methods": {"on_each_member's_sign": {"agree": 4, "disagree": 0}, "on_each_pair's_order": {"agree": 6, "disagree": 0}}, "r²SCAN against r²SCAN+rVV10": {"on_each_member's_sign": {"agree": 4, "disagree": 0}, "on_each_pair's_order": {"agree": 6, "disagree": 0}, "mean_difference": -0.0645, "mean_absolute_difference_as_percent_of_the_mean_size": 9.6, "mean_absolute_difference_in_changes_between_members_as_percent_of_their_mean_size": 9.0}, "PBEsol against r²SCAN+rVV10": {"on_each_member's_sign": {"agree": 4, "disagree": 0}, "on_each_pair's_order": {"agree": 6, "disagree": 0}, "mean_difference": -0.024, "mean_absolute_difference_as_percent_of_the_mean_size": 7.0, "mean_absolute_difference_in_changes_between_members_as_percent_of_their_mean_size": 8.8}, "LDA against r²SCAN+rVV10": {"on_each_member's_sign": {"agree": 4, "disagree": 0}, "on_each_pair's_order": {"agree": 6, "disagree": 0}, "mean_difference": -0.304, "mean_absolute_difference_as_percent_of_the_mean_size": 30.6, "mean_absolute_difference_in_changes_between_members_as_percent_of_their_mean_size": 17.5}, "one-shot HSE06 against r²SCAN+rVV10": {"on_each_member's_sign": {"agree": 4, "disagree": 0}, "on_each_pair's_order": {"agree": 6, "disagree": 0}, "mean_difference": 0.0977, "mean_absolute_difference_as_percent_of_the_mean_size": 16.7, "mean_absolute_difference_in_changes_between_members_as_percent_of_their_mean_size": 21.1}}}, {"quantity": "the film's energy over the compound's usual crystal, against free H2O at 0 K, in meV per cation", "methods_and_checks": ["Single points, in VASP unless another code is named, on r²SCAN+rVV10 structures that the learned potential PET-MAD searched, at 0 K with static nuclei. One-shot HSE06 is HSE06's energy and levels on r²SCAN+rVV10's orbitals, without self-consistency. r²SCAN+rVV10's adsorption energies of water, with no vibrations, against 10 heats measured on oxides' powders: 39% off on average (our mark is 25%), and 10 are too large in size; the changes between them are 59% off (mark 50%), and 26 of 33 go the right way. This missed our marks. r²SCAN+rVV10's adsorption energies of water and ammonia, with no vibrations, against 6 from thermal desorption off single faces of TiO2 and MgO: 24% off on average (our mark is 25%), and 5 are too large in size; the changes between them are 40% off (mark 50%), and 6 of 6 go the right way. This met our marks. r²SCAN+rVV10's surface energies with water, against 7 measured on powders: 62% off on average (our mark is 25%), and 0 are too large in size; the changes between them are 92% off (mark 50%), and 13 of 17 go the right way. This missed our marks. A search with twice the effort, from another seed, found a lower form, by over 0.02 J/m², in 3 of 34 films with an ending or moved ions that keep their phase. The largest gain was 0.09 J/m², or 8% of their mean surface energy. The records give the forms so found, but a film with no such start may have missed as much."], "members": [{"member": "n = 1", "r²SCAN+rVV10": 134.9, "r²SCAN": 106.5, "PBEsol": 108.9, "LDA": 113.0, "one-shot HSE06": 111.9}, {"member": "n = 2", "note": "It lies on another cut of the crystal than the one that breaks the fewest bonds, on which it ended higher or left its phase. Its cut leaves part of a rumpled layer on each face, so each of its layers here joins parts of two. Like films may lie on either cut, and a difference between them can be mainly due to that. The bare film that its change counts from lies on another cut of the crystal, so that change includes rearranging the film from one cut to the other.", "r²SCAN+rVV10": -83.3, "r²SCAN": -101.3, "PBEsol": -89.4, "LDA": -119.8, "one-shot HSE06": -83.6}, {"member": "n = 3", "note": "It lies on another cut of the crystal than the one that breaks the fewest bonds, on which it ended higher or left its phase. Its cut leaves part of a rumpled layer on each face, so each of its layers here joins parts of two. Like films may lie on either cut, and a difference between them can be mainly due to that. The bare film that its change counts from lies on another cut of the crystal, so that change includes rearranging the film from one cut to the other. Some of its molecules are on no cation, and its levels depend on how those are turned, so they aren't compared.", "r²SCAN+rVV10": -162.3, "r²SCAN": -170.8, "PBEsol": -157.5, "LDA": -215.4, "one-shot HSE06": -138.3}, {"member": "n = 5", "note": "It lies on another cut of the crystal than the one that breaks the fewest bonds, on which it ended higher or left its phase. Its cut leaves part of a rumpled layer on each face, so each of its layers here joins parts of two. Like films may lie on either cut, and a difference between them can be mainly due to that. The bare film that its change counts from lies on another cut of the crystal, so that change includes rearranging the film from one cut to the other. Some of its molecules are on no cation, and its levels depend on how those are turned, so they aren't compared.", "r²SCAN+rVV10": -302.7, "r²SCAN": -292.2, "PBEsol": -291.6, "LDA": -400.2, "one-shot HSE06": -236.2}], "agreement": {"margin": 3.0, "all methods": {"on_each_member's_sign": {"agree": 4, "disagree": 0}, "on_each_pair's_order": {"agree": 6, "disagree": 0}}, "r²SCAN against r²SCAN+rVV10": {"on_each_member's_sign": {"agree": 4, "disagree": 0}, "on_each_pair's_order": {"agree": 6, "disagree": 0}, "mean_difference": -11.1, "mean_absolute_difference_as_percent_of_the_mean_size": 9.6, "mean_absolute_difference_in_changes_between_members_as_percent_of_their_mean_size": 9.1}, "PBEsol against r²SCAN+rVV10": {"on_each_member's_sign": {"agree": 4, "disagree": 0}, "on_each_pair's_order": {"agree": 6, "disagree": 0}, "mean_difference": -4.05, "mean_absolute_difference_as_percent_of_the_mean_size": 7.0, "mean_absolute_difference_in_changes_between_members_as_percent_of_their_mean_size": 8.8}, "LDA against r²SCAN+rVV10": {"on_each_member's_sign": {"agree": 4, "disagree": 0}, "on_each_pair's_order": {"agree": 6, "disagree": 0}, "mean_difference": -52.2, "mean_absolute_difference_as_percent_of_the_mean_size": 30.6, "mean_absolute_difference_in_changes_between_members_as_percent_of_their_mean_size": 17.5}, "one-shot HSE06 against r²SCAN+rVV10": {"on_each_member's_sign": {"agree": 4, "disagree": 0}, "on_each_pair's_order": {"agree": 6, "disagree": 0}, "mean_difference": 16.8, "mean_absolute_difference_as_percent_of_the_mean_size": 16.7, "mean_absolute_difference_in_changes_between_members_as_percent_of_their_mean_size": 21.0}}}, {"quantity": "the film's gap, in eV", "methods_and_checks": ["Single points, in VASP unless another code is named, on r²SCAN+rVV10 structures that the learned potential PET-MAD searched, at 0 K with static nuclei. One-shot HSE06 is HSE06's energy and levels on r²SCAN+rVV10's orbitals, without self-consistency. The crystals' ionisation energies in HSE06, one-shot or self-consistent, against 9 from photoemission on oxides and GaN: 7% off on average (our mark is 10%), and 3 are too large in size; the changes between them are 71% off (mark 50%), and 24 of 27 go the right way. This missed our marks. A search with twice the effort, from another seed, found a lower form, by over 0.02 J/m², in 3 of 34 films with an ending or moved ions that keep their phase. The largest gain was 0.09 J/m², or 8% of their mean surface energy. The records give the forms so found, but a film with no such start may have missed as much. With hydrogen on the faces, the levels depend on which of several nearly tied arrangements is lowest. In 33 of our first 94 watered films with several forms, those within 0.1 eV of each other differed by over 0.5 eV in the vacuum's step, and by up to 1.9 eV, or 30% of an ionisation energy. One-shot gaps are wider than self-consistent ones by 10% in TiO2, 32% in CeO2, and within 5% of them in our other compounds that had both."], "members": [{"member": "n = 1", "r²SCAN+rVV10": 2.06, "one-shot HSE06": 2.94}, {"member": "n = 2", "note": "It lies on another cut of the crystal than the one that breaks the fewest bonds, on which it ended higher or left its phase. Its cut leaves part of a rumpled layer on each face, so each of its layers here joins parts of two. Like films may lie on either cut, and a difference between them can be mainly due to that. The bare film that its change counts from lies on another cut of the crystal, so that change includes rearranging the film from one cut to the other.", "r²SCAN+rVV10": 2.56, "one-shot HSE06": 3.43}, {"member": "n = 3", "note": "It lies on another cut of the crystal than the one that breaks the fewest bonds, on which it ended higher or left its phase. Its cut leaves part of a rumpled layer on each face, so each of its layers here joins parts of two. Like films may lie on either cut, and a difference between them can be mainly due to that. The bare film that its change counts from lies on another cut of the crystal, so that change includes rearranging the film from one cut to the other. Some of its molecules are on no cation, and its levels depend on how those are turned, so they aren't compared."}, {"member": "n = 5", "note": "It lies on another cut of the crystal than the one that breaks the fewest bonds, on which it ended higher or left its phase. Its cut leaves part of a rumpled layer on each face, so each of its layers here joins parts of two. Like films may lie on either cut, and a difference between them can be mainly due to that. The bare film that its change counts from lies on another cut of the crystal, so that change includes rearranging the film from one cut to the other. Some of its molecules are on no cation, and its levels depend on how those are turned, so they aren't compared."}], "agreement": {"margin": 0.05, "one-shot HSE06 against r²SCAN+rVV10": {"on_each_member's_sign": {"agree": 2, "disagree": 0}, "on_each_pair's_order": {"agree": 1, "disagree": 0}, "mean_difference": 0.875, "mean_absolute_difference_as_percent_of_the_mean_size": 37.9, "mean_absolute_difference_in_changes_between_members_as_percent_of_their_mean_size": 2.0}}}, {"quantity": "the crystal's ionisation energy through the film's faces, as their mean, in eV", "methods_and_checks": ["Single points, in VASP unless another code is named, on r²SCAN+rVV10 structures that the learned potential PET-MAD searched, at 0 K with static nuclei. One-shot HSE06 is HSE06's energy and levels on r²SCAN+rVV10's orbitals, without self-consistency. The crystals' ionisation energies in HSE06, one-shot or self-consistent, against 9 from photoemission on oxides and GaN: 7% off on average (our mark is 10%), and 3 are too large in size; the changes between them are 71% off (mark 50%), and 24 of 27 go the right way. This missed our marks. A search with twice the effort, from another seed, found a lower form, by over 0.02 J/m², in 3 of 34 films with an ending or moved ions that keep their phase. The largest gain was 0.09 J/m², or 8% of their mean surface energy. The records give the forms so found, but a film with no such start may have missed as much. With hydrogen on the faces, the levels depend on which of several nearly tied arrangements is lowest. In 33 of our first 94 watered films with several forms, those within 0.1 eV of each other differed by over 0.5 eV in the vacuum's step, and by up to 1.9 eV, or 30% of an ionisation energy. One-shot gaps are wider than self-consistent ones by 10% in TiO2, 32% in CeO2, and within 5% of them in our other compounds that had both."], "members": [{"member": "n = 1", "r²SCAN+rVV10": 4.52, "one-shot HSE06": 5.07}, {"member": "n = 2", "note": "It lies on another cut of the crystal than the one that breaks the fewest bonds, on which it ended higher or left its phase. Its cut leaves part of a rumpled layer on each face, so each of its layers here joins parts of two. Like films may lie on either cut, and a difference between them can be mainly due to that. The bare film that its change counts from lies on another cut of the crystal, so that change includes rearranging the film from one cut to the other.", "r²SCAN+rVV10": 5.29, "one-shot HSE06": 5.84}, {"member": "n = 3", "note": "It lies on another cut of the crystal than the one that breaks the fewest bonds, on which it ended higher or left its phase. Its cut leaves part of a rumpled layer on each face, so each of its layers here joins parts of two. Like films may lie on either cut, and a difference between them can be mainly due to that. The bare film that its change counts from lies on another cut of the crystal, so that change includes rearranging the film from one cut to the other. Some of its molecules are on no cation, and its levels depend on how those are turned, so they aren't compared."}, {"member": "n = 5", "note": "It lies on another cut of the crystal than the one that breaks the fewest bonds, on which it ended higher or left its phase. Its cut leaves part of a rumpled layer on each face, so each of its layers here joins parts of two. Like films may lie on either cut, and a difference between them can be mainly due to that. The bare film that its change counts from lies on another cut of the crystal, so that change includes rearranging the film from one cut to the other. Some of its molecules are on no cation, and its levels depend on how those are turned, so they aren't compared."}], "agreement": {"margin": 0.05, "one-shot HSE06 against r²SCAN+rVV10": {"on_each_member's_sign": {"agree": 2, "disagree": 0}, "on_each_pair's_order": {"agree": 1, "disagree": 0}, "mean_difference": 0.55, "mean_absolute_difference_as_percent_of_the_mean_size": 11.2, "mean_absolute_difference_in_changes_between_members_as_percent_of_their_mean_size": 0.0}}}, {"quantity": "the energy of the change from the bare film, against free H2O at 0 K, in eV for each (H2O taken up)", "methods_and_checks": ["Single points, in VASP unless another code is named, on r²SCAN+rVV10 structures that the learned potential PET-MAD searched, at 0 K with static nuclei. One-shot HSE06 is HSE06's energy and levels on r²SCAN+rVV10's orbitals, without self-consistency. r²SCAN+rVV10's adsorption energies of water, with no vibrations, against 10 heats measured on oxides' powders: 39% off on average (our mark is 25%), and 10 are too large in size; the changes between them are 59% off (mark 50%), and 26 of 33 go the right way. This missed our marks. r²SCAN+rVV10's adsorption energies of water and ammonia, with no vibrations, against 6 from thermal desorption off single faces of TiO2 and MgO: 24% off on average (our mark is 25%), and 5 are too large in size; the changes between them are 40% off (mark 50%), and 6 of 6 go the right way. This met our marks. r²SCAN+rVV10's surface energies with water, against 7 measured on powders: 62% off on average (our mark is 25%), and 0 are too large in size; the changes between them are 92% off (mark 50%), and 13 of 17 go the right way. This missed our marks. A search with twice the effort, from another seed, found a lower form, by over 0.02 J/m², in 3 of 34 films with an ending or moved ions that keep their phase. The largest gain was 0.09 J/m², or 8% of their mean surface energy. The records give the forms so found, but a film with no such start may have missed as much."], "members": [{"member": "n = 1", "r²SCAN+rVV10": -2.703, "r²SCAN": -2.591, "PBEsol": -2.347, "LDA": -2.595, "one-shot HSE06": -2.352}, {"member": "n = 2", "note": "It lies on another cut of the crystal than the one that breaks the fewest bonds, on which it ended higher or left its phase. Its cut leaves part of a rumpled layer on each face, so each of its layers here joins parts of two. Like films may lie on either cut, and a difference between them can be mainly due to that. The bare film that its change counts from lies on another cut of the crystal, so that change includes rearranging the film from one cut to the other.", "r²SCAN+rVV10": -2.661, "r²SCAN": -2.542, "PBEsol": -2.363, "LDA": -2.694, "one-shot HSE06": -2.349}, {"member": "n = 3", "note": "It lies on another cut of the crystal than the one that breaks the fewest bonds, on which it ended higher or left its phase. Its cut leaves part of a rumpled layer on each face, so each of its layers here joins parts of two. Like films may lie on either cut, and a difference between them can be mainly due to that. The bare film that its change counts from lies on another cut of the crystal, so that change includes rearranging the film from one cut to the other. Some of its molecules are on no cation, and its levels depend on how those are turned, so they aren't compared.", "r²SCAN+rVV10": -2.09, "r²SCAN": -1.973, "PBEsol": -1.848, "LDA": -2.179, "one-shot HSE06": -1.785}, {"member": "n = 5", "note": "It lies on another cut of the crystal than the one that breaks the fewest bonds, on which it ended higher or left its phase. Its cut leaves part of a rumpled layer on each face, so each of its layers here joins parts of two. Like films may lie on either cut, and a difference between them can be mainly due to that. The bare film that its change counts from lies on another cut of the crystal, so that change includes rearranging the film from one cut to the other. Some of its molecules are on no cation, and its levels depend on how those are turned, so they aren't compared.", "r²SCAN+rVV10": -1.591, "r²SCAN": -1.475, "PBEsol": -1.43, "LDA": -1.751, "one-shot HSE06": -1.306}], "agreement": {"margin": 0.03, "all methods": {"on_each_member's_sign": {"agree": 4, "disagree": 0}, "on_each_pair's_order": {"agree": 5, "disagree": 1}}, "r²SCAN against r²SCAN+rVV10": {"on_each_member's_sign": {"agree": 4, "disagree": 0}, "on_each_pair's_order": {"agree": 6, "disagree": 0}, "mean_difference": 0.116, "mean_absolute_difference_as_percent_of_the_mean_size": 5.1, "mean_absolute_difference_in_changes_between_members_as_percent_of_their_mean_size": 0.6}, "PBEsol against r²SCAN+rVV10": {"on_each_member's_sign": {"agree": 4, "disagree": 0}, "on_each_pair's_order": {"agree": 5, "disagree": 0, "too_close_to_tell": 1}, "mean_difference": 0.264, "mean_absolute_difference_as_percent_of_the_mean_size": 11.7, "mean_absolute_difference_in_changes_between_members_as_percent_of_their_mean_size": 16.4}, "LDA against r²SCAN+rVV10": {"on_each_member's_sign": {"agree": 4, "disagree": 0}, "on_each_pair's_order": {"agree": 5, "disagree": 1}, "mean_difference": -0.0435, "mean_absolute_difference_as_percent_of_the_mean_size": 4.3, "mean_absolute_difference_in_changes_between_members_as_percent_of_their_mean_size": 22.0}, "one-shot HSE06 against r²SCAN+rVV10": {"on_each_member's_sign": {"agree": 4, "disagree": 0}, "on_each_pair's_order": {"agree": 5, "disagree": 0, "too_close_to_tell": 1}, "mean_difference": 0.313, "mean_absolute_difference_as_percent_of_the_mean_size": 13.9, "mean_absolute_difference_in_changes_between_members_as_percent_of_their_mean_size": 5.2}}}, {"quantity": "the mean surface stress, in N/m", "methods_and_checks": ["Single points, in VASP unless another code is named, on r²SCAN+rVV10 structures that the learned potential PET-MAD searched, at 0 K with static nuclei. One-shot HSE06 is HSE06's energy and levels on r²SCAN+rVV10's orbitals, without self-consistency. It hasn't been checked against measurements. A search with twice the effort, from another seed, found a lower form, by over 0.02 J/m², in 3 of 34 films with an ending or moved ions that keep their phase. The largest gain was 0.09 J/m², or 8% of their mean surface energy. The records give the forms so found, but a film with no such start may have missed as much."], "members": [{"member": "n = 1", "r²SCAN+rVV10": 1.81}, {"member": "n = 2", "note": "It lies on another cut of the crystal than the one that breaks the fewest bonds, on which it ended higher or left its phase. Its cut leaves part of a rumpled layer on each face, so each of its layers here joins parts of two. Like films may lie on either cut, and a difference between them can be mainly due to that. The bare film that its change counts from lies on another cut of the crystal, so that change includes rearranging the film from one cut to the other.", "r²SCAN+rVV10": 0.21}, {"member": "n = 3", "note": "It lies on another cut of the crystal than the one that breaks the fewest bonds, on which it ended higher or left its phase. Its cut leaves part of a rumpled layer on each face, so each of its layers here joins parts of two. Like films may lie on either cut, and a difference between them can be mainly due to that. The bare film that its change counts from lies on another cut of the crystal, so that change includes rearranging the film from one cut to the other. Some of its molecules are on no cation, and its levels depend on how those are turned, so they aren't compared.", "r²SCAN+rVV10": 0.42}, {"member": "n = 5", "note": "It lies on another cut of the crystal than the one that breaks the fewest bonds, on which it ended higher or left its phase. Its cut leaves part of a rumpled layer on each face, so each of its layers here joins parts of two. Like films may lie on either cut, and a difference between them can be mainly due to that. The bare film that its change counts from lies on another cut of the crystal, so that change includes rearranging the film from one cut to the other. Some of its molecules are on no cation, and its levels depend on how those are turned, so they aren't compared.", "r²SCAN+rVV10": 1.02}]}, {"quantity": "the polar shift in the film's middle, as a percentage of the crystal's", "methods_and_checks": ["Single points, in VASP unless another code is named, on r²SCAN+rVV10 structures that the learned potential PET-MAD searched, at 0 K with static nuclei. One-shot HSE06 is HSE06's energy and levels on r²SCAN+rVV10's orbitals, without self-consistency. It hasn't been checked against measurements. A search with twice the effort, from another seed, found a lower form, by over 0.02 J/m², in 3 of 34 films with an ending or moved ions that keep their phase. The largest gain was 0.09 J/m², or 8% of their mean surface energy. The records give the forms so found, but a film with no such start may have missed as much. With hydrogen on the faces, the levels depend on which of several nearly tied arrangements is lowest. In 33 of our first 94 watered films with several forms, those within 0.1 eV of each other differed by over 0.5 eV in the vacuum's step, and by up to 1.9 eV, or 30% of an ionisation energy."], "members": [{"member": "n = 1", "r²SCAN+rVV10": 100.0}, {"member": "n = 2", "note": "It lies on another cut of the crystal than the one that breaks the fewest bonds, on which it ended higher or left its phase. Its cut leaves part of a rumpled layer on each face, so each of its layers here joins parts of two. Like films may lie on either cut, and a difference between them can be mainly due to that. The bare film that its change counts from lies on another cut of the crystal, so that change includes rearranging the film from one cut to the other.", "r²SCAN+rVV10": 100.0}, {"member": "n = 3", "note": "It lies on another cut of the crystal than the one that breaks the fewest bonds, on which it ended higher or left its phase. Its cut leaves part of a rumpled layer on each face, so each of its layers here joins parts of two. Like films may lie on either cut, and a difference between them can be mainly due to that. The bare film that its change counts from lies on another cut of the crystal, so that change includes rearranging the film from one cut to the other. Some of its molecules are on no cation, and its levels depend on how those are turned, so they aren't compared.", "r²SCAN+rVV10": 100.0}, {"member": "n = 5", "note": "It lies on another cut of the crystal than the one that breaks the fewest bonds, on which it ended higher or left its phase. Its cut leaves part of a rumpled layer on each face, so each of its layers here joins parts of two. Like films may lie on either cut, and a difference between them can be mainly due to that. The bare film that its change counts from lies on another cut of the crystal, so that change includes rearranging the film from one cut to the other. Some of its molecules are on no cation, and its levels depend on how those are turned, so they aren't compared.", "r²SCAN+rVV10": 100.0}]}]}